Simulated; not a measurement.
{"step": "RuCp2* → Ru(Cp)* + (Cp)*", "covered_by": "CH3CH(CH2)CH3*, 5 in the cell, or 3.1 a nm²", "abbreviations": {"CH3CH(CH2)CH3": "isobutyl, C4H9", "Cp": "cyclopentadienyl, C5H5"}, "face": "RuAl(100)", "about": "Part of a network of reactions for the thermal atomic layer deposition of RuAl on itself. The slab was cut from the crystal at rev-vdW-DF2's lattice (a = 2.993 Å), and is 8.8 Å thick, with its lowest 57% of atoms held and Al outermost. In rev-vdW-DF2 it had the lowest surface energy of 8 endings of 5 low-index faces that aren't polar, each in its smallest cell, at chemical potentials midway between those of the film's equilibria with its two neighbouring solids. In rev-vdW-DF2's tests of this slab with Cl, CO and an adatom, a finer k-mesh than the energies' moved an energy of adsorption by up to 0.02 eV (0.9%), a wider cell (where the site was the same) by 0.02 eV (0.9%), and more held layers by 0.02 eV (1.2%), where the percentages are of those energies' mean size.", "method": "Plane-wave PAW DFT in our DFT code. rev-vdW-DF2 made the structures and vibrations, from starts that learned potentials proposed, and r²SCAN+rVV10, optB88-vdW and RPBE are single points on those structures. optB88-vdW is close kin to rev-vdW-DF2, so their agreement shows little. RPBE has no dispersion, so it binds large fragments too weakly, to the slab and to each other. A star marks what is adsorbed. Energies are electronic, with no zero-point energy unless they say so. PET-MAD ran with D3 dispersion. The slab is Al72Ru54, with its lowest 72 atoms held, in a cell of 1.61 nm² by 30 Å, with a dipole correction. Its k-mesh is 2×2 shifted for structures and 3×3 for energies, which are extrapolated from a Gaussian smearing of 0.2 eV. Each energy had a search for lower electronic states. rev-vdW-DF2's also tested for a magnet, and the other methods have spin only where it found one. In a bond or a structure the slab's atoms are marked (s) and the layer's (l), and z is from the slab's highest atom under the layer alone. Atoms count as bonded within 1.22 times the sum of their covalent radii plus 0.1 Å, and hollows of different stacking aren't told apart. Wavenumbers are with the slab held still, so by the reduced mass the stretch of a bond to one of its atoms is too low, by up to about half where that atom is much the lighter. The layer is held still too, so the stretch of a heavy atom's bond to one of its light atoms can be several times too low. The layer's copies are spectators, and whatever the equation names is added to them. Every structure has that same count, which stay whole on the slab but are arranged anew, and its energy is taken against the layer alone, as its own search arranged it, which needn't be the lowest way. What is added can squeeze the spectators into the rest of a small cell, which can cost more than on a wide face at this coverage. Only a metal atom that is added, bare or in a complex, may bond to spectators, and not if one of its ligands is their like. Any other bond to one counts as another species, and so as another step. Whether such a layer would form, or last at a process's temperature, isn't tested here. Each reactant and product is at its lowest found, in a cell of its own with the whole layer. But RuCp2* was sought by landing the free molecule, so a lower form may lie behind a barrier. A path may pass through such a form, and the values still count from the given one.", "the_layer_alone_in_rev-vdW-DF2": {"copies_by_their_bonds": {"C to 1 Al": 5}}, "search": "The learned potential PET-MAD began 32 scans, tried tops in 48 further arrangements of the spectators, and refined the lowest. DFT tried 4 of its lowest paths, and a lower one may exist. Moves between sites, of the spectators too, are taken to be faster than the step.", "known_errors": ["Against 15 barriers of small molecules on Ru, Rh, Ir and NiAl, derived from measurements (three are those of functionals that match molecular beams, one of them RPBE), the mean absolute error was 0.41 eV (46% of the mean size) in rev-vdW-DF2, 0.50 (55%) in r²SCAN+rVV10, 0.35 (39%) in optB88-vdW and 0.16 (18%) in RPBE. On average rev-vdW-DF2 put the 7 from the gas 0.56 eV (77%) too low, the 5 splittings on the surface 0.29 eV (31%) too low and the 3 recombinations 0.28 eV (22%) too high. In rev-vdW-DF2, 29 differences between them of over 0.2 eV (0.87 on average) were 58% off, and 86% had the right sign. So rev-vdW-DF2 missed our pass mark (0.2 eV and 25%, with differences under 50% off and 85% right in sign). RPBE met it. Trends between faces are barely tested. No measured case had a halogen, a precursor or a large ligand, or was on Mo or a silicide.", "In all 26 whole reactions that were checked against tabulated enthalpies (of metal halides, carbonyls and RuO₄), all four methods put the way from the gaseous precursor to the film too far uphill, by a mean 1.6 to 1.9 eV a molecule (47% to 57% of the mean size). Their spread doesn't show this error, and how it's shared among the steps is unknown.", "That check is of clean faces. Among spectators only two values were checked, water's binding among O on Ru and CO's barrier to burning among O on Rh (with 0.44 of a layer, against the measured 0.5), and the mean absolute error was 0.18 eV (20% of the mean size) in rev-vdW-DF2, 0.33 (37%) in r²SCAN+rVV10, 0.18 (21%) in optB88-vdW and 0.27 (30%) in RPBE. These are too few for a pass.", "A lower arrangement may exist. A fragment that is no step's reactant has seldom had such a start.", "Of 161 random states and tops on covered faces, a search twice as long from another seed found one lower by over 0.1 eV for 29 (18%), by 1.12 eV at most, and only a higher one for 25. It found one for 1 of the 2 that had none.", "In 14 random cases with no spin in the narrower cells, VASP's r²SCAN+rVV10 gave the saddles' heights over their two ends within 0.008 eV of this program's on average (1.0% of their mean size), and 0.04 eV at worst."], "outcome": "The top is a saddle that was converged on DFT's forces, with a negative curvature along its mode. DFT relaxations from its two sides gave the structures before and after it. Those could stop at 0.05 eV/Å, so either may be a shelf and no true minimum. It's the highest point of a path of several stages, not all of which DFT followed.", "top_above_the_reactants_eV": {"covered": {"rev-vdW-DF2": 2.83, "r²SCAN+rVV10": 2.83, "optB88-vdW": 2.75, "RPBE": 3.34, "range": "0.59 eV, 20% of their mean size (0.08 eV without RPBE)"}, "clean": {"rev-vdW-DF2": 1.72, "r²SCAN+rVV10": 1.97, "optB88-vdW": 1.66, "RPBE": 2.08}}, "top_above_the_free_molecule_eV": {"covered": {"rev-vdW-DF2": 2.2, "r²SCAN+rVV10": 2.11, "optB88-vdW": 1.88, "RPBE": 4.4, "range": "2.52 eV, 95% of their mean size (0.32 eV without RPBE)", "signs": "agree"}, "clean": {"rev-vdW-DF2": 1.18, "r²SCAN+rVV10": 1.38, "optB88-vdW": 1.03, "RPBE": 2.25}}, "rise_of_the_top_from_the_clean_face_eV": {"rev-vdW-DF2": 1.02, "r²SCAN+rVV10": 0.73, "optB88-vdW": 0.84, "RPBE": 2.15, "range": "1.42 eV, 120% of their mean size (0.29 eV without RPBE)", "signs": "agree"}, "rates": {"about": "By transition-state theory, at kT/h over the highest in free energy of the top and the two sides, with no tunnelling, diffusion or count of equivalent paths. Where two fragments meet, a constant is per site, and is to be multiplied by both coverages. The adsorbate's atoms vibrate harmonically on a rigid slab, with imaginary modes and those under 50 cm⁻¹ raised to that, which understates the entropy of what is loosely bound. They leave out the layer's own vibrations and the entropy of its arrangements. The products apart have no energy here, so no rise to them is counted.", "°C": [200, 300, 400], "forward": {"rev-vdW-DF2_zero_point_change_to_the_top_eV": -0.09, "rev-vdW-DF2_prefactor_over_the_top_at_300_°C_per_s": "4.2e+12", "log10_rate_constant_per_s": {"rev-vdW-DF2": [-16.7, -11.5, -7.9], "r²SCAN+rVV10": [-16.6, -11.5, -7.8], "optB88-vdW": [-15.8, -10.8, -7.3], "RPBE": [-22.1, -16.0, -11.7], "range": [6.3, 5.2, 4.4], "range_without_RPBE": [0.9, 0.7, 0.6]}}, "from_the_gas": {"about": "Of an ideal gas that is trapped at every collision, and then either leaves or takes this step, on 15 sites a nm². It assumes a free way to where the path begins, which may be a ready hole in the layer, so the real chance may be orders of magnitude lower.", "collisions_per_site_and_s_at_10_Pa": [5300.0, 4800.0, 4500.0], "log10_chance_per_collision_if_the_way_in_is_free": {"rev-vdW-DF2": [-27.4, -23.2, -20.2], "r²SCAN+rVV10": [-26.5, -22.5, -19.6], "optB88-vdW": [-24.0, -20.4, -17.8], "RPBE": [-50.9, -42.6, -36.7], "range": [26.9, 22.2, 18.9], "range_without_RPBE": [3.4, 2.8, 2.4]}}}, "in_rev-vdW-DF2": {"apart": {"RuCp2*": "no bond to the slab"}, "along_the_path": {"before": {"eV_against_the_top_on_the_structures_mesh": -0.24, "parting_Ru1–C6_Å": 2.44, "bonded": "C to 1 Al"}, "top": {"eV_against_the_top_on_the_structures_mesh": 0.0, "parting_Ru1–C6_Å": 3.01, "bonded": "C to 1 Al; Ru to a spectator's H"}, "after": {"eV_against_the_top_on_the_structures_mesh": -0.08, "parting_Ru1–C6_Å": 3.55, "bonded": "C to 1 Al; Ru to a spectator's H"}}, "at_the_top": {"bonds_to_the_slab_Å": {"C6–Al(s)": [2.21]}, "own_bonds_Å": {"C2–C4": 1.4, "C4–C6": 1.45, "C6–C8": 1.44, "C2–C10": 1.43, "C8–C10": 1.4, "Ru1–C12": 2.14, "Ru1–C14": 2.15, "C12–C14": 1.44, "Ru1–C16": 2.12, "C14–C16": 1.44, "Ru1–C18": 2.15, "C16–C18": 1.44, "Ru1–C20": 2.13, "C12–C20": 1.44, "C18–C20": 1.44}, "bader_charge_e": -0.35, "bader_charges_e": {"Ru1": 0.52, "C2": -0.09, "C4": -0.14, "C6": -0.42, "C8": -0.15, "C10": -0.11, "C12": -0.09, "C14": -0.09, "C16": -0.08, "C18": -0.09, "C20": -0.09}, "work_function_eV": {"the_layer_alone": 3.88, "with_it": 3.4}, "wavenumbers_cm-1": "67i 56 65 81 90 96 112 117 132 144 209 260 392 397 403 521 544 567 583 698 718 736 781 789 801 807 812 820 837 844 864 880 883 944 970 978 985 1034 1038 1049 1052 1093 1099 1219 1235 1301 1327 1340 1353 1383 1388 1391 1441 2757 3106 3116 3122 3126 3134 3137 3140 3152 3158", "to_the_nearest_spectators_Å": ["Ru1–H(l) 2.00", "H5–H(l) 1.99", "H11–H(l) 2.01"], "structure_Å": "Ru1 0.00 0.00 3.81; C2 -4.54 0.64 2.52; H3 -5.44 1.22 2.72; C4 -3.29 1.17 2.23; H5 -3.01 2.22 2.26; C6 -2.38 0.07 1.97; H7 -1.27 0.17 2.03; C8 -3.12 -1.14 2.21; H9 -2.70 -2.14 2.23; C10 -4.45 -0.79 2.51; H11 -5.26 -1.47 2.72; C12 -1.70 0.15 5.10; H13 -2.70 -0.19 4.82; C14 -1.16 1.46 4.87; H15 -1.68 2.30 4.40; C16 0.20 1.47 5.34; H17 0.87 2.32 5.31; C18 0.50 0.17 5.89; H19 1.43 -0.13 6.38; C20 -0.68 -0.64 5.73; H21 -0.78 -1.68 6.02; Al(s) -2.12 0.10 -0.22; H(l) 0.15 -1.99 3.69; H(l) -1.34 3.30 2.21; H(l) -6.64 -2.86 2.25"}}, "notes": ["On the clean face, the saddle's mode hardly changes the reacting Ru–C distance, so it's mainly another motion, such as a turn, a slide or an approach to the slab.", "In RPBE the reactant lies above the free molecule at this structure, so barriers and rates from that state mean little there."], "run_times": ["a search for a fragment's layers with the learned potential PET-MAD (269 atoms): 10,760 s on 16 vCPUs (AMD EPYC).", "anneals by molecular dynamics, and relaxations with a learned potential, and not DFT (191 atoms): 39 s on one shared H100.", "relaxations with a learned potential, and not DFT (191 atoms): 1 s on one shared H100.", "rev-vdW-DF2 relaxation of a slab in our DFT code, 4 runs (191 atoms): 204 to 556 s each on 16 vCPUs (AMD EPYC, Intel Xeon).", "rev-vdW-DF2 single point on a slab in our DFT code, with a search for lower electronic states, 3 runs (191 atoms): 59 to 381 s each on 16 vCPUs (AMD EPYC).", "a search for a fragment's poses with the learned potential PET-MAD (147 atoms): 1,067 s on 16 vCPUs (AMD EPYC).", "a search for a step's saddles with the learned potential PET-MAD, 2 runs (147 to 212 atoms): 3,409 to 6,944 s each on 16 vCPUs (AMD EPYC).", "a search for a fragment's poses among spectators with the learned potential PET-MAD (212 atoms): 1,138 s on 16 vCPUs (AMD EPYC).", "rev-vdW-DF2 search for a saddle and its ends in our DFT code, with the learned potential PET-MAD choosing the steps (212 atoms): 11,640 s on 16 vCPUs (AMD EPYC).", "r²SCAN+rVV10 single point on a slab in our DFT code, with a search for lower electronic states (191 atoms): 391 s on 16 vCPUs (AMD EPYC).", "optB88-vdW single point on a slab in our DFT code, with a search for lower electronic states (191 atoms): 111 s on 16 vCPUs (AMD EPYC).", "RPBE single point on a slab in our DFT code, with a search for lower electronic states (191 atoms): 91 s on 16 vCPUs (AMD EPYC).", "rev-vdW-DF2 single point on a slab in our DFT code, with a search for lower electronic states (212 atoms): 308 s on 32 vCPUs (AMD EPYC).", "r²SCAN+rVV10 single point on a slab in our DFT code, with a search for lower electronic states (212 atoms): 200 s on 32 vCPUs (AMD EPYC).", "optB88-vdW single point on a slab in our DFT code, with a search for lower electronic states (212 atoms): 57 s on 32 vCPUs (AMD EPYC).", "RPBE single point on a slab in our DFT code, with a search for lower electronic states (212 atoms): 77 s on 32 vCPUs (AMD EPYC).", "rev-vdW-DF2 force constants of an adsorbate by finite differences in our DFT code, 4 runs (212 atoms): 1,005 to 3,215 s each on 16 vCPUs (AMD EPYC, Intel Xeon)."]}